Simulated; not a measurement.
{"property": "capture of carriers at a defect's level", "host": "α-Al₂O₃", "formula": "Al2O3", "space_group": "R-3c", "defect": "Cl on a site of O next to an interstitial H", "symbol": "Cl_O–H_i", "level": "(+3/+2)", "series": ["Capture at the levels of Cl_O–H_i in α-Al₂O₃", "Capture at the (+3/+2) level of Cl_O in α-Al₂O₃, alone and with a neighbouring defect", "Capture at the (+3/+2) level of H_i in α-Al₂O₃, alone and with a neighbouring defect"], "method": "Every value is calculated by DFT, and not measured, in our plane-wave PAW DFT code. Each is under its method's name: the screened hybrid HSE06; DD-r²SCAN, which is r²SCAN with a share of 1/ε∞ = 0.322 of unscreened exact exchange; the middle-range hybrid HISS; or plain r²SCAN, whose gap is too narrow. The cell has 190 sites, on r²SCAN's lattice, with one mean-value k-point and smooth cutoffs centred on 510 eV (HSE06 and HISS) and 540 eV (DD-r²SCAN and r²SCAN). Each charge's start came from a search of many sites, shapes and spins in r²SCAN and HSE06, on an earlier build. HSE06 relaxed those starts. To find two states that a downhill path joins, one charge's structure is then given the other charge and relaxed. Each method relaxed both states at those spins, and followed each along the line through the minima, with closed shells kept unpolarised. Lower electronic states were searched for at both minima's structures, and not at the other points. The points take a looser SCF tolerance than the default, which moved a test's energy by under 0.2 meV. Where the carrier leaves its orbital on the defect, the difference of the two curves is extended as a straight line. Levels have Kumagai and Oba's correction (Phys. Rev. B 89, 195205), and count from that method's own band edges. The ions beyond the cell are added, as a second vibration that a point charge displaces, to the relaxation energies, Huang–Rhys factors, light, barriers and cross-sections. Cross-sections follow Alkauskas, Yan and Van de Walle (Phys. Rev. B 90, 075202), on each method's anharmonic curves. All take HSE06's electron–phonon coupling with the bands within 26 meV of the edge, uncorrected for the cell's charge, and a point charge's Sommerfeld factor at HSE06's harmonic mean mass. That analysis is by our own code. There is no spin–orbit coupling, dispersion term, vibrational entropy or narrowing of the gap by vibrations.", "lab_check": {"result": "This kind missed most of the marks that were set before it was compared with measurements. Only its levels passed. The figures are HSE06's, mostly for Si, Ge and GaN, and no gate oxide or silicon nitride was checked.", "levels": "Passed in HSE06 and DD-r²SCAN, and missed in the other two. 55 of 57 were found, and missed by 0.13 eV on average (10% of the gap), and by up to 0.67. DD-r²SCAN's missed by 0.13, HISS's by 0.18 and r²SCAN's by 0.28. Differences within a host missed by 0.14 eV, which is 90% of their mean size, though those over 0.2 eV had the right sign in 93% of pairs. The only three in oxides (Ga₂O₃ and ZnO) were all about 0.4 eV too shallow (34 to 71% of their depth). HSE06's gaps of GaN and AlN are 8% too narrow, and the other hybrids' 5 to 16% too wide. Oxides' gaps may be further off.", "relaxation_energies": "Missed. 20 were too large by 0.17 eV on average (53% of the measured mean), as an offset and not a factor, and the other hybrids' were larger still. In GaN about 0.07 eV of that comes from how the measured ones are defined. Changes within a host were good to 28%, and those over 0.1 eV had the right sign in 96% of pairs. Ten phonon energies were 37% too low, largely as they leave out the ions beyond the cell.", "light": "Missed. All 16 energies were too low, by 0.45 eV on average (17%; DD-r²SCAN's missed by 12% and HISS's by 11%) and by up to 1.3 in ZnO, though changes over 0.2 eV within a host all had the right sign. Ten widths in GaN were within 11% on average, but their order was unreliable.", "cross_sections": "Missed badly. 30 of 44 got a value. The 16 that release under three times their relaxation energy were off by a median factor of 10, and by up to 10⁵. The other 14 were off by a median factor of about 6,000, and by up to 10¹⁰ or more, nearly all too low, as were all 7 at attractive centres.", "barriers": "Missed. The cross-sections' own had a value for only 11, which missed by 0.02 eV on average, or as much as their size. Of the 16 classical barriers on the curves, 8 were under 0.1 eV, and the rest were 0.12 to 2.3 eV. So a high barrier or a small cross-section here doesn't show that the real capture is slow."}, "known_error": "A random sample, of 69 levels of 25 defects, was repeated in HSE06 in a cell about twice as large, at one k-point. In gaps over 2 eV the levels moved by 0.3% of the gap on average, the relaxation energies by 1.5% of their mean and the barriers by 5% of theirs. In narrower gaps those were 1.3%, 7% and 27%, the last mostly in a few cases. Cross-sections typically moved under twofold, but at worst by over 10⁵ (in Ge). By the later, fuller set of those repeats, about one in nine distances between the minima, and one in seven Huang–Rhys factors, moved by 10% or more. Searching 26 crossings in all coordinates changed their barriers by about 20% of their mean, and lowered 5 by over 0.1 eV. In a small cell, VASP's HSE06 repeated 172 sums of the two relaxation energies to 0.3% of their mean in the wider gaps, and to 0.5% in the narrower. In one more it ended in another electronic state, and was 55% higher. A barrier that rests on an extended curve is rough. Searching 61 defects again, with three times the random moves, found a lower state at 7 of their 183 stable charges (4%).", "definitions": "Q is the mass-weighted distance along the straight line from the higher charge's minimum (x = 0) to the lower's (x = 1). A charge's relaxation energy is its energy at the other's structure above its own minimum. Its phonon energy is from the cell's curvature along Q about that minimum, and its Huang–Rhys factor counts the phonons in its relaxation. A barrier on the curves is the least classical energy at which the two states meet, with the carrier at its band's edge. Tunnelling or a crossing off the line can make a real activation energy far lower, and a repulsive centre's field adds to it. Marcus's is (released − λ)²/4λ, for the mean relaxation energy λ, where the two are within twofold. A capture is inverted if it releases more than the final charge's relaxation energy. Light's energies are vertical ones, between the level and that band's edge. They're given where they lie in the gap and both charges keep the carrier on the defect, and don't show that it glows. A width is at half height, for a Gaussian. It takes one vibration along the line for all those in the cell, and so is narrower than they would give wherever soft and stiff ones both take part. A cross-section is for direct capture by many phonons alone, into one final structure, and is the coefficient over √(3kT/m), with the density-of-states mass. It leaves out capture through excited or hydrogen-like states, other vibrations, Auger capture and light, so a real one can be far larger. The carrier is taken to be in its band, though many oxides trap holes by themselves. A host's atom between the sites, with an empty site beside it, has sometimes just swung aside by about 1 Å, with its bonds whole. A small v is a vacancy.", "notes_with_values_in_HSE06_unless_they_name_another_method": ["Some of these results are doubtful; see the notes after them."], "band_gap_eV": {"HSE06": 8.11, "DD-r²SCAN": 10.15, "HISS": 9.45, "r²SCAN": 7.15}, "level_above_valence_band_eV": {"HSE06": 0.4, "DD-r²SCAN": 1.45, "HISS": 0.9, "r²SCAN": -0.23}, "distance_between_the_minima_u½Å": {"HSE06": 1.65, "DD-r²SCAN": 1.74, "HISS": 1.73, "r²SCAN": 1.48}, "longest_move_of_an_atom_Å": {"HSE06": 0.15, "DD-r²SCAN": 0.17, "HISS": 0.17, "r²SCAN": 0.12}, "part_of_each_relaxation_energy_from_ions_beyond_the_cell_eV": 0.39, "states": [{"charge": 3, "net_spin_μB": 1, "structure_in_HSE06": "One Al lies between the sites, with 6 O at 1.81 to 2.07 Å. One H lies between the sites, with 1 O at 0.98 Å. One Cl lies on a 4-fold site of O, with 3 Al at 2.15 to 2.23 Å, 6 O at 2.60 to 2.74 Å and 1 H at 2.63 Å. A 6-fold site of Al is empty, 1.55 Å from the Al, 1.46 Å from the H and 1.82 Å from the Cl.", "relaxation_is_a_rough_one_from_an_extended_curve_in": "HSE06 and r²SCAN", "relaxation_energy_eV": {"HSE06": 1.27, "DD-r²SCAN": 1.54, "HISS": 1.52, "r²SCAN": 0.98}, "phonon_energy_meV": {"HSE06": 54, "DD-r²SCAN": 57, "HISS": 57, "r²SCAN": 49}, "Huang_Rhys_factor": {"HSE06": 20.0, "DD-r²SCAN": 24.0, "HISS": 23.0, "r²SCAN": 16.0}}, {"charge": 2, "net_spin_μB": 0, "structure_in_HSE06": "One Al lies between the sites, with 6 O at 1.81 to 2.10 Å. One H lies between the sites, with 1 O at 0.98 Å. One Cl lies on a 4-fold site of O, with 3 Al at 2.13 to 2.23 Å, 6 O at 2.64 to 2.72 Å and 1 H at 2.66 Å. A 6-fold site of Al is empty, 1.54 Å from the Al, 1.44 Å from the H and 1.86 Å from the Cl.", "relaxation_energy_eV": {"HSE06": 1.52, "DD-r²SCAN": 1.67, "HISS": 1.67, "r²SCAN": 1.31}, "phonon_energy_meV": {"HSE06": 60, "DD-r²SCAN": 62, "HISS": 62, "r²SCAN": 60}, "Huang_Rhys_factor": {"HSE06": 22.0, "DD-r²SCAN": 24.0, "HISS": 24.0, "r²SCAN": 19.0}}], "electron_capture": {"reaction": "Cl_O–H_i(+3) + e⁻ → Cl_O–H_i(+2)", "centre": "attractive", "energy_released_eV": {"HSE06": 7.71, "DD-r²SCAN": 8.69, "HISS": 8.55, "r²SCAN": 7.38}, "barrier_on_the_curves_eV": {"HSE06": "over 2.5", "DD-r²SCAN": "over 2.5", "HISS": "over 2.5", "r²SCAN": "over 2.5"}, "Marcus's_barrier_eV": {"HSE06": "over 2.5", "DD-r²SCAN": "over 2.5", "HISS": "over 2.5", "r²SCAN": "over 2.5"}, "emitted_light_eV": {"HSE06": 6.19, "DD-r²SCAN": 7.03, "HISS": 6.87, "r²SCAN": 6.07}, "its_width_at_0_K_eV": {"HSE06": 0.79, "DD-r²SCAN": 0.81, "HISS": 0.81, "r²SCAN": 0.77}, "doubts_on_the_cross_section": "In HSE06 the capture releases over three times its relaxation energy, where one vibration gives far too little, and other routes usually take over. An attractive centre often captures much faster through its hydrogen-like states.", "direct_multiphonon_cross_section_at_300_K_cm²": {"HSE06": "under 1e-24", "DD-r²SCAN": "under 1e-24", "HISS": "under 1e-24", "r²SCAN": "under 1e-24"}, "in_HSE06": {"coupling_eV_per_u½Å": 0.0042, "coupling_taken_at": "Cl_O–H_i(+3)", "Sommerfeld_factor_at_300_K": 30.0}}, "hole_capture": {"reaction": "Cl_O–H_i(+2) + h⁺ → Cl_O–H_i(+3)", "centre": "repulsive", "energy_released_eV": {"HSE06": 0.4, "DD-r²SCAN": 1.45, "HISS": 0.9, "r²SCAN": -0.23}, "barrier_on_the_curves_eV": {"DD-r²SCAN": 0.0, "HISS": 0.07}, "Marcus's_barrier_eV": {"HSE06": 0.18, "DD-r²SCAN": 0.0, "HISS": 0.08, "r²SCAN": 0.42}, "absorbed_light_that_frees_the_carrier_eV": {"HSE06": 1.93, "DD-r²SCAN": 3.12, "HISS": 2.57, "r²SCAN": 1.08}, "doubts_on_the_cross_section": "A point charge overstates the repulsion of so heavy or weakly screened a carrier.", "direct_multiphonon_cross_section_at_300_K_cm²": {"HSE06": 7.3e-23, "DD-r²SCAN": 1.6e-20, "HISS": 1.9e-21, "r²SCAN": "under 1e-24"}, "its_range_among_the_hybrids_in_decades": 2.3, "in_HSE06": {"coupling_eV_per_u½Å": 0.02, "coupling_taken_at": "Cl_O–H_i(+3)", "Sommerfeld_factor_at_300_K": 5.9e-06, "coefficient_at_300_K_cm³_per_s": 5.8e-16, "cross_section_cm²": {"150 K": "under 1e-24", "450 K": 1e-21}, "its_activation_energy_near_300_K_eV": 0.17}}, "agreement_between_methods": {"the_level_lies": {"in the gap's lower half": "HSE06, DD-r²SCAN and HISS", "outside the gap": "r²SCAN"}, "the_lower_barrier_on_the_curves_is": {"the hole's": "HSE06, DD-r²SCAN, HISS and r²SCAN"}, "the_electron's_capture_is": {"inverted": "HSE06, DD-r²SCAN, HISS and r²SCAN"}, "the_hole's_capture_is": {"not inverted": "HSE06, DD-r²SCAN, HISS and r²SCAN"}, "range_of_λ_among_the_hybrids_as_percent_of_its_mean": 13}, "atoms_in_HSE06": {"orbital_that_takes_the_carrier": "By Löwdin's projections at x = 0.5 and one k-point, which can make like atoms differ, it has 63% on O8 (mostly p) and 18% on O11 (mostly p), and 4% on the half of the atoms that is furthest from the defect.", "bonds_and_near_distances_that_change_most_Å_from_+3_to_+2": ["O8–O11 2.38 → 2.60", "O8–Al4 2.036 → 1.882", "Al6–O8 1.908 → 1.783", "Al6–O10 1.921 → 2.038", "O11–Al8 2.038 → 1.939", "O12–Al7 1.866 → 1.958", "Al4–O9 1.833 → 1.922"], "columns": "atom | place at x = 0, in Å from the defect's middle | move to x = 1, in Å | moments at x = 0 and 1, in μB | Bader charges likewise", "nearest_atoms": ["Al1 | -0.21 0.07 1.61 | -0.01 0.00 -0.01 | 0.00 0.00 | 2.58 2.58", "H1 | -0.08 -1.30 -0.54 | 0.00 0.02 0.00 | 0.00 0.00 | 0.62 0.63", "Cl1 | 0.49 1.20 -1.14 | 0.07 0.04 0.01 | 0.04 0.00 | -0.85 -0.88", "O1 | 0.51 -1.39 -1.32 | 0.01 -0.01 0.02 | 0.00 0.00 | -1.52 -1.53", "O2 | -1.06 -1.35 0.85 | 0.01 -0.02 0.03 | 0.01 0.00 | -1.70 -1.71", "O3 | -0.99 1.59 1.01 | 0.01 0.01 0.01 | 0.00 0.00 | -1.72 -1.72", "O4 | 1.49 -0.07 0.98 | 0.00 -0.01 0.01 | 0.00 0.00 | -1.72 -1.72", "O5 | -1.71 0.08 2.94 | 0.00 0.00 0.00 | 0.00 0.00 | -1.73 -1.74", "O6 | 0.61 1.31 2.98 | 0.01 0.00 0.01 | 0.00 0.00 | -1.74 -1.74", "O7 | 0.49 -1.33 2.97 | 0.01 -0.01 0.02 | 0.00 0.00 | -1.73 -1.73", "Al2 | -0.31 3.00 -0.28 | -0.01 -0.01 -0.01 | 0.00 0.00 | 2.58 2.58", "Al3 | 2.38 1.42 -2.22 | 0.01 0.00 -0.01 | 0.00 0.00 | 2.58 2.57", "Al4 | -0.25 -0.06 -2.82 | -0.07 -0.01 0.12 | 0.01 0.00 | 2.58 2.58", "Al5 | -0.23 -2.86 -2.18 | 0.00 0.01 0.00 | 0.00 0.00 | 2.59 2.59", "O8 | -1.83 -0.05 -1.52 | 0.09 0.02 0.08 | 0.68 0.00 | -1.10 -1.69", "Al6 | -2.61 -1.38 -0.41 | 0.06 0.09 -0.08 | 0.01 0.00 | 2.59 2.59", "O9 | 1.46 0.11 -3.45 | -0.02 0.00 0.02 | 0.00 0.00 | -1.71 -1.71", "Al7 | -2.64 1.51 -2.14 | 0.04 -0.11 0.03 | 0.01 0.00 | 2.59 2.59", "O10 | -3.29 -2.61 0.91 | 0.00 0.01 -0.01 | 0.00 0.00 | -1.73 -1.72", "O11 | -3.29 0.12 -3.39 | -0.06 0.03 -0.09 | 0.18 0.00 | -1.57 -1.72", "O12 | -3.30 2.69 -3.43 | -0.01 -0.01 0.01 | 0.00 0.00 | -1.73 -1.72", "Al8 | -2.56 1.42 -4.78 | -0.03 -0.01 0.03 | 0.00 0.00 | 2.59 2.59"]}, "curves_in_HSE06": {"columns": "x | Q in u½Å | the cell's energy in eV above its own minimum, of Cl_O–H_i(+3) | of Cl_O–H_i(+2). Brackets mark a point that the curve leaves out, as one charge's electrons are changing their state there or before it, and a dash one that wasn't obtained.", "points": ["-1.62 | -2.67 | 2.608 | 7.540", "-1.20 | -1.97 | 1.405 | 5.314", "-0.79 | -1.30 | 0.604 | 3.546", "-0.39 | -0.64 | 0.145 | 2.157", "0.00 | 0.00 | 0.000 | 1.129", "0.25 | 0.41 | 0.058 | 0.641", "0.50 | 0.82 | 0.228 | 0.288", "0.75 | 1.24 | 0.495 | 0.073", "1.00 | 1.65 | (0.827) | 0.000", "1.35 | 2.22 | (1.251) | 0.145", "1.71 | 2.81 | – | 0.607", "2.06 | 3.40 | – | 1.409", "2.43 | 4.01 | – | 2.612"]}, "host_crystal": {"primitive_cell_Å": ["-4.7596 0.0000 0.0000", "2.3798 -4.1219 0.0000", "-2.3798 1.3740 4.3321"], "supercell_matrix": [[-2, -3, -1], [0, 2, -1], [3, 0, -1]], "nearest_image_Å": 12.7, "means_over_directions_in_r²SCAN": {"optical_permittivity": 3.1, "static_permittivity": 10.1, "mean_longitudinal_optical_phonon_meV": 108}, "masses_of_one_band_and_valley_in_HSE06": {"electron": {"density_of_states": 0.38, "harmonic_mean": 0.38}, "hole": {"density_of_states": 2.1, "harmonic_mean": 0.9}}}, "notes_on_the_results": {"notes_with_values_in_HSE06_unless_they_name_another_method": ["In r²SCAN the level lies outside the gap, so one of the two charges would give up its carrier to a band."]}, "run_times": ["HSE06 relaxation and search for lower electronic states in our DFT code, 3 runs (191 atoms): 19 to 24 s each on one H100.", "HSE06 in our DFT code: both charges' relaxations, the points of both curves, and the searches for lower electronic states (191 atoms): 139 s on one H100.", "HSE06 relaxation of the perfect supercell, and band edges in the primitive cell, in our DFT code (190 atoms): 22 s on one H200.", "HSE06 electron–phonon couplings with the band edges in our DFT code (191 atoms): 126 s on one H100.", "DD-r²SCAN in our DFT code: both charges' relaxations, the points of both curves, and the searches for lower electronic states (191 atoms): 217 s on one H100.", "DD-r²SCAN relaxation of the perfect supercell, and band edges in the primitive cell, in our DFT code (190 atoms): 14 s on one H200.", "HISS in our DFT code: both charges' relaxations, the points of both curves, and the searches for lower electronic states (191 atoms): 197 s on one H100.", "HISS relaxation of the perfect supercell, and band edges in the primitive cell, in our DFT code (190 atoms): 28 s on one H200.", "r²SCAN in our DFT code: both charges' relaxations, the points of both curves, and the searches for lower electronic states (191 atoms): 603 s on 32 vCPUs (AMD EPYC 9755).", "r²SCAN relaxation of the perfect supercell, and band edges in the primitive cell, in our DFT code (190 atoms): 12 s on 32 vCPUs (AMD EPYC)."]}